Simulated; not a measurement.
{"formula": "K3SmNb2O8", "space_group": "P-3m1", "property": "effective masses", "method": {"name": "r²SCAN without spin–orbit coupling or phonons, as the bare bands' conductivity masses, averaged over each edge's carriers at 300 K", "program": "Our DFT code and BoltzTraP2 26.3.1"}, "notes": ["A carrier's mass is the harmonic mean over directions.", "The distance to the next band is the least at one k-point, among the states within 0.1 eV of the edge.", "Real 4f levels, which are left out, can lie within the gap, and then take the place of a band edge.", "The remaining notes are on the crystal's structure and ground state.", "Sm is calculated as trivalent, with its 4f electrons held in the core, so their moment and levels are left out. Its PAW file is pslibrary's, regenerated with an added f projector that was set by agreement with VASP.", "Sm's empty 4f level may really lie below the conduction band, and narrow the gap.", "The gap in r²SCAN is usually too narrow, unless a real 4f level lies inside it."], "caution": "Some of these results are doubtful; see the notes after them.", "values": {"electron_mass_mₑ": 1.1, "electron_masses_by_direction_mₑ": {"in the ab plane": 0.92, "along c": 2.0}, "electron_density_of_states_mass_mₑ": 1.8, "effective_density_of_conduction_states_at_300_K_per_cm3": 6e+19, "conduction_bottom_at": "Γ", "distance_to_the_next_conduction_band_eV": 0.0, "hole_mass_mₑ": 5.0, "hole_masses_by_direction_mₑ": {"in the ab plane": 4.9, "along c": 5.0}, "hole_density_of_states_mass_mₑ": 11, "effective_density_of_valence_states_at_300_K_per_cm3": 8.7e+20, "valence_top_at": "M", "distance_to_the_next_valence_band_eV": 0.0}, "structure": {"cell": {"a": 6.174, "c": 7.654}, "sites": [["K", "1a", 0, 0, 0], ["K", "2d", "1/3", "2/3", 0.3355], ["Sm", "1b", 0, 0, 0.5], ["Nb", "2d", "1/3", "2/3", 0.7775], ["O", "2d", "1/3", "2/3", 0.0116], ["O", "6i", 0.1716, 0.8284, 0.6846]], "relaxed_in": "r²SCAN", "starting_structure": "a calculated one from the Alexandria database"}, "ground_state": {"method": "r²SCAN", "program": "our DFT code", "energy_above_hull_meV_per_atom": 39, "magnetic_order_without_4f_moments": "none"}, "notes_on_the_results": {"notes": ["Two bands meet at the conduction bottom, to within 5 meV."], "on_the_method": {"known_error": "We have no test on bands as narrow as its holes', whose masses depend strongly on the functional, and whose real carriers often hop as small polarons."}}, "run_times": {"this_property": ["Our DFT code, r²SCAN single point with band energies (14 atoms, 36 k-points, bands at 38 k-points): 9 s on 4 vCPUs (Intel Xeon).", "Our DFT code, r²SCAN single point with band energies, 4 runs (14 atoms, 36 k-points): from 14 s (bands at 198 k-points) to 26 s (bands at 320 k-points) on 16 vCPUs (Intel Xeon), summing to 86 s.", "BoltzTraP2, band interpolation and Boltzmann transport (14 atoms, 9 bands, 429 irreducible k-points): 6 s on 4 vCPUs (AMD EPYC).", "Together these used 24 vCPU-minutes."]}}